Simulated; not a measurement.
{"case": "Te in place of Ge at the interface of NiGe(010) on Ge(001)", "method": "The results below are calculated by density functional theory, and not measured. Each follows the name of its functional. The learned potential PET-MAD relaxed 217 starting structures. From its lowest, undistorted sites, forms found in other regions and displacements of the best, r²SCAN in our DFT code (PAW, 500 eV, Gaussian smearing of 0.1 eV) relaxed 33 to 0.02 eV/Å on a shifted 3×3 k-mesh, and gave the listed sites' values on 5×5. The slab has a dipole correction. Its two ends are held, at the distance that PET-MAD's relaxation or else the clean cell gave, unless r²SCAN's stress across it was over 0.3 GPa and so reset that. HSE06, also in our DFT code, ran on the whole cell at r²SCAN's structures. Its value is its difference from r²SCAN on 2×2, added to r²SCAN's. Taking that on 2×2 with another shift instead moves the energies and shifts that are given by up to 0.10 eV. For 5 of HSE06's sites our DFT code warned that a state with a gap or unpaired electrons might lie lower, which wasn't pursued. Band edges are the bulk crystal's in the same functional, placed in the cell by the potential at its atoms. For the lower density, only each region's lowest site, and any undistorted rival of a distorted one, were relaxed again by r²SCAN in a wider cell, with spin where they had it and values on 3×3. The meshes leave a change of under about 0.03 eV between the densities unresolved. A site has spin only where a moment is given. Nothing has spin–orbit coupling.", "check_against_measurements": "This method failed its check against measurements: r²SCAN missed 14 segregation and partition energies at silicides and germanides by 0.46 eV (root mean square), against 0.28 eV for guessing zero, though nearly all of those rest on one study each and about half weren't at equilibrium. Its shifts at the lowest site missed 22 measured changes in the effective barrier, mostly at unknown densities of dopant, by 0.26 eV, against 0.29 eV for guessing no change, and had the right sign for only 11 of the 15 that were 0.1 eV or more. No measurement tested the segregation energy from the semiconductor's interior, which site is lowest, the barriers themselves, or any value in HSE06 or at the lower density.", "numerical_checks": "In 24 cases at contacts, r²SCAN single points in VASP came within 0.08 eV of our DFT code's for one segregation energy each and any shift, and a finer k-mesh moved those by up to 0.04 eV. A longer search found no lower site for that energy but for a form of Se in Si that only a dense sheet can take. A slab thinner by a fifth moved four dopants' energies at one contact by up to 0.07 eV from the semiconductor's interior and 0.13 eV from the metal's.", "limits": "This is one ordered interface at 0 K, with one dopant atom in each cell. It has no steps, dislocations, vacancies, clusters or second phases, which can dominate a real sample, and nothing tests whether so much of the dopant would dissolve.", "interface": "Calculated figures here are r²SCAN's, unless another method is named. NiGe (MnP type, space group Pnma, with a = 5.31, b = 3.45 and c = 5.80 Å before straining) is laid with its (010) face on Ge(001), and its [0 0 1] direction along the semiconductor's [1 0 0]. The semiconductor has r²SCAN's own lattice, and the contact is strained to fit it, by −2.2% along that direction and +6.9% across it. This orientation was picked because it fits a small cell, and needn't be the one in which a real film grows. The Ge ends in a plane of 4 Ge. The next plane has 2 Ge, and the one over it 4 Ni and 4 Ge. At the interface, 2 Ge lie off the contact's own sites, and are counted with it. The bonds from the semiconductor to the contact, up to 1.2 times the sum of the covalent radii, are 6 Ge–Ni of 2.45 to 2.54 Å and 4 Ge–Ge of 2.48 to 2.53 Å. The slab has 30 Å of the semiconductor under 16 Å of the contact. The contact's far face is held on the strained crystal's sites, and is bare. Hydrogen closes every bond of the semiconductor's far face. The learned potential PET-MAD searched over where each crystal ends and how the two lie, with single atoms of Ni and Ge added or removed, and r²SCAN relaxed 10 of its lowest structures. The lowest of those was taken. Short anneals with that potential then found no lower arrangement of the same atoms. The search may have missed a lower structure, and kept only abrupt ones, so any mixing or further reaction of the two crystals is left out. The structure wasn't compared with a measured one.", "definitions": "The segregation energy is that of the cell with Te on the lowest site found at the interface, less that with it on the lowest found in one side's interior, both in place of Ge. It is negative where the dopant prefers the interface, which reaches from about 3.9 Å under the boundary to 4.3 Å over it. The boundary is the height at which Ge, below, meets NiGe. The energies in sites count from that lowest site at the interface. Every cell is neutral and has one dopant, so in an interior too the dopants form a sheet. Its carriers can pass to the other side, 1 to 2 nm away, so that reference isn't a bulk crystal's at a set Fermi level. The shift is the doped cell's barrier for electrons less the clean cell's, from the electrostatic potential at the deep atoms of each side, so that it includes any band bending in the first 1 to 2 nm. The barrier for holes changes by as much the other way. A barrier lies between the Fermi level and a band edge of bulk Ge, and is negative where the Fermi level is in that band. Te was also tried in place of Ni or as an interstitial, with DFT only where the potential put that near the lowest. Sites that replace different atoms are compared at the chemical potentials that the crystals Ge and NiGe set.", "warnings": ["HSE06 had a coarse k-mesh here, on which other contacts' shifts were up to about 0.1 eV off.", "Some of these results are doubtful; see the notes after them."], "dopant_density_in_1e14_per_cm2": 1.55, "segregation_energy_eV": {"from the interior of Ge": {"r2SCAN": -1.34, "HSE06": -1.36}, "from the interior of NiGe": {"r2SCAN": -0.53, "HSE06": -0.49}}, "electron_barrier_shift_eV": {"r2SCAN": -0.28, "HSE06": -0.34}, "lowest_site_at_the_interface": {"relaxed_in": "r2SCAN", "place": "the second atomic layer of Ge", "sort": "in place of Ge", "height_over_the_boundary_A": -1.9, "neighbours": "3 Ge at 2.64 to 2.94 Å", "replaces_atom": 77, "largest_move_of_another_atom_A": 0.9}, "partition_energy_eV": {"inside NiGe less inside Ge": {"r2SCAN": -0.81, "HSE06": -0.87}}, "barriers_eV": {"r2SCAN": {"clean": {"for electrons": 0.35, "for holes": 0.01}, "doped": {"for electrons": 0.07, "for holes": 0.29}}, "HSE06": {"clean": {"for electrons": 0.64, "for holes": 0.11}, "doped": {"for electrons": 0.3, "for holes": 0.45}}}, "at_a_lower_density_in_r2SCAN": {"dopant_density_in_1e14_per_cm2": 0.78, "segregation_energy_eV": {"from the interior of Ge": -1.43, "from the interior of NiGe": -0.56}, "electron_barrier_shift_eV": -0.13, "neighbours_at_the_interface": "4 Ge at 2.68 to 3.20 Å and 1 Ni at 2.76 Å"}, "sites": [{"relaxed_in": "r2SCAN", "place": "the interior of Ge", "sort": "in place of Ge", "height_over_the_boundary_A": -16.0, "neighbours": "2 Ge at 2.62 Å", "replaces_atom": 40, "an_atom_beside_it_bonds_to_one_beside_its_copy_in_the_next_cell": true, "largest_move_of_another_atom_A": 0.8, "counts_as_the_interface": false, "energy_eV": {"r2SCAN": 1.34, "HSE06": 1.36}}, {"relaxed_in": "r2SCAN", "place": "the seventh atomic layer of Ge", "sort": "in place of Ge", "height_over_the_boundary_A": -8.9, "neighbours": "4 Ge at 2.72 to 2.84 Å", "replaces_atom": 54, "counts_as_the_interface": false, "energy_eV": {"r2SCAN": 1.32}, "raises_the_upper_ends_levels_against_the_lowers_by_eV": {"r2SCAN": 0.61}}, {"relaxed_in": "r2SCAN", "place": "the third atomic layer of Ge", "sort": "in place of Ge", "height_over_the_boundary_A": -3.2, "neighbours": "4 Ge at 2.66 to 3.00 Å", "replaces_atom": 82, "counts_as_the_interface": true, "energy_eV": {"r2SCAN": 0.53, "HSE06": 0.48}, "electron_barrier_shift_eV": {"r2SCAN": -0.52, "HSE06": -0.62}}, {"relaxed_in": "r2SCAN", "place": "the second atomic layer of Ge", "sort": "in place of Ge", "height_over_the_boundary_A": -1.9, "neighbours": "3 Ge at 2.64 to 2.94 Å", "replaces_atom": 77, "largest_move_of_another_atom_A": 0.9, "counts_as_the_interface": true, "energy_eV": {"r2SCAN": 0.0, "HSE06": 0.0}, "electron_barrier_shift_eV": {"r2SCAN": -0.28, "HSE06": -0.34}}, {"relaxed_in": "r2SCAN", "place": "the second atomic layer of Ge", "sort": "in place of Ge", "height_over_the_boundary_A": -1.9, "neighbours": "4 Ge at 2.65 to 3.09 Å", "replaces_atom": 83, "counts_as_the_interface": true, "energy_eV": {"r2SCAN": 0.11}, "electron_barrier_shift_eV": {"r2SCAN": -0.34}}, {"relaxed_in": "r2SCAN", "place": "the first atomic layer of Ge", "sort": "in place of Ge", "height_over_the_boundary_A": -0.5, "neighbours": "3 Ge at 2.66 to 2.72 Å and 1 Ni at 2.86 Å", "replaces_atom": 78, "counts_as_the_interface": true, "energy_eV": {"r2SCAN": 0.08, "HSE06": 0.06}, "electron_barrier_shift_eV": {"r2SCAN": -0.26, "HSE06": -0.32}}, {"relaxed_in": "r2SCAN", "place": "the second atomic layer of NiGe", "sort": "in place of Ge", "height_over_the_boundary_A": 1.6, "neighbours": "4 Ni at 2.48 to 2.85 Å and 1 Ge at 2.66 Å", "replaces_atom": 88, "moved_off_that_site_A": 0.5, "largest_move_of_another_atom_A": 0.8, "counts_as_the_interface": true, "energy_eV": {"r2SCAN": 0.25}, "electron_barrier_shift_eV": {"r2SCAN": 0.02}}, {"relaxed_in": "r2SCAN", "place": "the interior of NiGe", "sort": "in place of Ge", "height_over_the_boundary_A": 8.4, "neighbours": "6 Ni at 2.46 to 2.58 Å", "replaces_atom": 133, "counts_as_the_interface": false, "energy_eV": {"r2SCAN": 0.53, "HSE06": 0.49}}, {"relaxed_in": "r2SCAN", "place": "the interior of NiGe", "sort": "in place of Ge", "height_over_the_boundary_A": 8.4, "neighbours": "6 Ni at 2.47 to 2.57 Å", "replaces_atom": 134, "counts_as_the_interface": false, "energy_eV": {"r2SCAN": 0.56}}], "change_in_an_electrons_potential_energy": {"about": "In r²SCAN, with the dopant on that lowest site: the median over the other atoms in slices of 4 Å, against the deep atoms of Ge.", "height_over_the_boundary_A": [-29, -26, -22, -17, -14, -10, -6, -2, 2, 6, 10, 14, 17], "eV": [0.0, 0.0, 0.0, 0.0, -0.01, -0.01, -0.04, -0.01, 0.26, 0.28, 0.28, 0.28, 0.28]}, "structures": {"about": "Cartesian positions in Å, both relaxed in r²SCAN. The doped one has the lowest site at the interface, and began from PET-MAD's relaxed structure. Atoms count from 1.", "cell": [[8.0261, 0.0, 0.0], [0.0, 8.0261, 0.0], [0.0, 0.0, 61.1142]], "boundary_z": 37.95, "held_atoms": [1, 2, 8, 9, 15, 16, 22, 23, 29, 30, 31, 32, 33, 34, 35, 36, 144, 145, 148, 149, 151, 152, 153, 154, 168, 169, 172, 173, 175, 176, 177, 178], "clean": ["Ge 3.985 5.715 7.808", "Ge 5.991 2.055 9.137", "Ge 5.990 4.057 10.553", "Ge 7.996 8.018 11.969", "Ge 7.996 1.998 13.388", "Ge 1.976 6.015 14.808", "Ge 1.975 8.021 16.228", "Ge 3.984 1.701 7.810", "Ge 5.990 6.068 9.138", "Ge 5.990 0.044 10.553", "Ge 7.996 4.005 11.969", "Ge 7.996 6.011 13.388", "Ge 1.976 2.002 14.808", "Ge 1.975 4.008 16.229", "Ge 7.997 5.714 7.810", "Ge 1.977 2.055 9.137", "Ge 1.977 4.057 10.553", "Ge 3.983 8.018 11.969", "Ge 3.983 1.998 13.388", "Ge 5.989 6.015 14.808", "Ge 5.988 8.021 16.229", "Ge 7.997 1.702 7.808", "Ge 1.979 6.068 9.137", "Ge 1.977 0.044 10.552", "Ge 3.983 4.005 11.969", "Ge 3.983 6.011 13.388", "Ge 5.989 2.002 14.808", "Ge 5.988 4.008 16.228", "H 3.984 4.208 7.546", "H 3.985 6.365 6.424", "H 3.985 2.345 6.423", "H 3.983 0.193 7.555", "H 7.997 6.357 6.423", "H 7.998 4.206 7.557", "H 7.997 2.353 6.425", "H 7.997 0.195 7.545", "Ge 3.982 4.007 17.649", "Ge 3.981 6.013 19.071", "Ge 5.987 1.998 20.492", "Ge 5.987 4.005 21.912", "Ge 7.994 8.017 23.334", "Ge 7.992 1.996 24.757", "Ge 1.972 6.005 26.178", "Ge 1.973 8.015 27.591", "Ge 3.988 4.002 29.017", "Ge 3.981 8.020 17.650", "Ge 3.981 2.000 19.071", "Ge 5.987 6.012 20.492", "Ge 5.986 8.018 21.915", "Ge 7.991 4.004 23.335", "Ge 7.992 6.010 24.756", "Ge 1.973 2.000 26.177", "Ge 1.970 4.002 27.607", "Ge 3.969 8.012 29.023", "Ge 7.994 4.007 17.650", "Ge 7.994 6.013 19.071", "Ge 1.974 1.999 20.492", "Ge 1.973 4.005 21.915", "Ge 3.978 8.017 23.335", "Ge 3.979 1.997 24.756", "Ge 5.986 6.013 26.178", "Ge 5.983 8.015 27.607", "Ge 7.982 3.999 29.023", "Ge 7.995 8.020 17.649", "Ge 7.994 2.000 19.071", "Ge 1.974 6.011 20.492", "Ge 1.974 8.018 21.912", "Ge 3.981 4.004 23.334", "Ge 3.979 6.009 24.757", "Ge 5.985 1.992 26.178", "Ge 5.986 4.002 27.591", "Ge 8.001 8.015 29.017", "Ge 3.977 6.003 30.444", "Ge 5.981 1.965 31.864", "Ge 5.987 4.000 33.226", "Ge 0.027 -0.008 34.689", "Ge 7.961 1.966 36.166", "Ge 1.948 5.581 37.628", "Ge 3.978 1.997 30.438", "Ge 5.988 6.033 31.862", "Ge 5.971 8.010 33.342", "Ge 7.919 3.984 34.728", "Ge 8.013 6.022 36.116", "Ge 2.004 2.338 37.580", "Ni 1.621 3.924 39.402", "Ni 3.011 1.467 39.757", "Ge 3.442 7.171 39.843", "Ge 3.871 3.699 39.835", "Ni 1.663 7.897 41.412", "Ni 1.603 3.942 43.043", "Ni 3.154 1.412 42.972", "Ni 3.164 5.394 41.358", "Ge 0.844 5.525 41.235", "Ge 3.316 7.098 43.036", "Ge 3.941 3.741 43.020", "Ge 1.482 2.252 41.350", "Ni 1.658 7.904 44.644", "Ni 3.160 5.394 44.689", "Ge 0.808 5.582 44.674", "Ge 1.494 2.205 44.670", "Ge 5.664 3.999 38.279", "Ge 7.990 1.990 30.444", "Ge 1.968 5.978 31.864", "Ge 1.974 8.013 33.226", "Ge 4.040 4.005 34.689", "Ge 3.948 5.979 36.166", "Ge 5.961 1.568 37.628", "Ge 7.991 6.010 30.438", "Ge 1.975 2.020 31.862", "Ge 1.958 3.997 33.342", "Ge 3.906 7.997 34.728", "Ge 4.000 2.009 36.116", "Ge 6.017 6.352 37.580", "Ni 5.634 7.937 39.402", "Ni 7.024 5.480 39.757", "Ge 7.455 3.158 39.843", "Ge 7.885 7.712 39.835", "Ni 5.676 3.884 41.412", "Ni 5.616 7.955 43.043", "Ni 7.167 5.425 42.972", "Ni 7.177 1.381 41.358", "Ge 4.857 1.512 41.235", "Ge 7.329 3.085 43.036", "Ge 7.954 7.754 43.020", "Ge 5.495 6.265 41.350", "Ni 5.671 3.891 44.644", "Ni 7.173 1.381 44.689", "Ge 4.821 1.569 44.674", "Ge 5.507 6.218 44.670", "Ge 1.651 8.012 38.279", "Ni 5.644 7.931 46.319", "Ni 7.140 5.427 46.346", "Ge 7.312 3.100 46.333", "Ge 7.992 7.752 46.331", "Ni 5.672 3.890 48.016", "Ni 5.629 7.937 49.647", "Ni 7.141 5.429 49.650", "Ni 7.174 1.380 47.969", "Ge 4.839 1.558 47.992", "Ge 7.332 3.082 49.636", "Ge 7.960 7.753 49.637", "Ge 5.490 6.231 47.989", "Ni 5.668 3.887 51.264", "Ni 5.629 7.942 52.956", "Ni 7.132 5.433 52.956", "Ni 7.174 1.377 51.282", "Ge 4.840 1.564 51.323", "Ge 7.310 3.095 52.956", "Ge 7.966 7.765 52.956", "Ge 5.484 6.222 51.320", "Ni 5.661 3.897 54.614", "Ni 7.165 1.387 54.614", "Ge 4.827 1.565 54.614", "Ge 5.484 6.234 54.614", "Ni 1.631 3.918 46.319", "Ni 3.127 1.414 46.346", "Ge 3.299 7.114 46.333", "Ge 3.979 3.739 46.331", "Ni 1.659 7.903 48.016", "Ni 1.616 3.924 49.647", "Ni 3.128 1.416 49.650", "Ni 3.161 5.393 47.969", "Ge 0.826 5.571 47.992", "Ge 3.319 7.095 49.636", "Ge 3.947 3.740 49.637", "Ge 1.477 2.218 47.989", "Ni 1.655 7.900 51.264", "Ni 1.616 3.929 52.956", "Ni 3.119 1.419 52.956", "Ni 3.161 5.390 51.282", "Ge 0.827 5.577 51.323", "Ge 3.296 7.108 52.956", "Ge 3.953 3.752 52.956", "Ge 1.471 2.209 51.320", "Ni 1.648 7.910 54.614", "Ni 3.151 5.400 54.614", "Ge 0.814 5.578 54.614", "Ge 1.470 2.221 54.614"], "doped": ["Ge 3.985 5.715 7.573", "Ge 5.991 2.055 8.902", "Ge 5.979 4.058 10.318", "Ge 7.983 8.022 11.735", "Ge 7.974 2.003 13.154", "Ge 1.951 6.022 14.575", "Ge 1.943 8.030 15.995", "Ge 3.984 1.701 7.575", "Ge 5.990 6.068 8.903", "Ge 5.979 0.045 10.318", "Ge 7.983 4.009 11.735", "Ge 7.974 6.016 13.154", "Ge 1.951 2.010 14.575", "Ge 1.942 4.016 15.996", "Ge 7.998 5.714 7.575", "Ge 1.977 2.055 8.902", "Ge 1.966 4.058 10.318", "Ge 3.970 8.022 11.735", "Ge 3.961 2.003 13.154", "Ge 5.965 6.023 14.575", "Ge 5.956 8.030 15.996", "Ge 7.997 1.702 7.573", "Ge 1.979 6.068 8.902", "Ge 1.966 0.045 10.318", "Ge 3.970 4.009 11.735", "Ge 3.961 6.016 13.154", "Ge 5.965 2.009 14.575", "Ge 5.956 4.016 15.996", "H 3.984 4.208 7.311", "H 3.985 6.365 6.189", "H 3.985 2.345 6.188", "H 3.983 0.193 7.320", "H 7.997 6.357 6.188", "H 7.998 4.206 7.322", "H 7.997 2.353 6.190", "H 7.998 0.195 7.310", "Ge 3.946 4.017 17.416", "Ge 3.937 6.024 18.837", "Ge 5.941 2.012 20.261", "Ge 5.931 4.021 21.680", "Ge 7.936 8.033 23.101", "Ge 7.925 2.015 24.518", "Ge 1.903 6.026 25.951", "Ge 1.893 8.042 27.361", "Ge 3.902 4.019 28.779", "Ge 3.946 8.031 17.416", "Ge 3.938 2.011 18.838", "Ge 5.940 6.026 20.259", "Ge 5.931 8.031 21.682", "Ge 7.935 4.023 23.101", "Ge 7.928 6.028 24.525", "Ge 1.898 2.019 25.941", "Ge 1.888 4.018 27.374", "Ge 3.894 8.050 28.779", "Ge 7.959 4.017 17.418", "Ge 7.951 6.024 18.839", "Ge 1.929 2.013 20.261", "Ge 1.921 4.020 21.683", "Ge 3.922 8.033 23.107", "Ge 3.914 2.015 24.527", "Ge 5.922 6.032 25.951", "Ge 5.917 8.039 27.376", "Ge 7.905 4.019 28.804", "Ge 7.960 8.031 17.418", "Ge 7.951 2.011 18.840", "Ge 1.929 6.025 20.260", "Ge 1.921 8.032 21.681", "Ge 3.925 4.021 23.106", "Ge 3.915 6.027 24.531", "Ge 5.922 2.014 25.946", "Ge 5.913 4.020 27.365", "Ge 7.924 8.037 28.802", "Ge 3.879 6.036 30.176", "Ge 5.892 1.997 31.655", "Ge 5.870 4.046 33.007", "Ge -0.107 -0.091 34.389", "Te 7.607 2.049 35.907", "Ge 1.871 5.673 37.545", "Ge 3.899 2.023 30.214", "Ge 5.861 6.055 31.611", "Ge 5.821 8.018 33.102", "Ge 7.882 4.186 34.389", "Ge 7.934 6.070 36.018", "Ge 1.945 2.411 37.619", "Ni 1.615 4.029 39.351", "Ni 3.214 1.385 39.725", "Ge 3.399 7.046 39.822", "Ge 3.882 3.695 39.780", "Ni 1.676 7.943 41.328", "Ni 1.630 3.941 43.026", "Ni 3.175 1.391 42.957", "Ni 3.152 5.343 41.373", "Ge 0.841 5.547 41.244", "Ge 3.322 7.077 43.012", "Ge 3.970 3.723 43.013", "Ge 1.561 2.296 41.286", "Ni 1.680 7.900 44.634", "Ni 3.184 5.382 44.689", "Ge 0.837 5.572 44.675", "Ge 1.519 2.207 44.655", "Ge 5.753 3.938 38.249", "Ge 7.908 2.013 30.235", "Ge 1.896 6.014 31.628", "Ge 1.917 8.034 33.020", "Ge 3.973 4.037 34.561", "Ge 3.868 5.994 36.054", "Ge 5.047 1.486 38.043", "Ge 7.900 6.029 30.224", "Ge 1.899 2.041 31.647", "Ge 1.956 4.036 33.103", "Ge 3.808 7.992 34.581", "Ge 3.784 2.014 35.963", "Ge 5.922 6.302 37.495", "Ni 5.593 7.706 39.409", "Ni 7.067 5.475 39.744", "Ge 7.512 3.136 39.795", "Ge 7.849 7.757 39.789", "Ni 5.701 3.838 41.365", "Ni 5.665 7.916 43.062", "Ni 7.179 5.425 42.987", "Ni 7.239 1.402 41.357", "Ge 4.928 1.466 41.317", "Ge 7.366 3.096 43.033", "Ge 8.002 7.756 42.991", "Ge 5.508 6.204 41.372", "Ni 5.689 3.870 44.650", "Ni 7.205 1.375 44.676", "Ge 4.846 1.550 44.666", "Ge 5.522 6.197 44.680", "Ge 1.638 8.085 38.276", "Ni 5.663 7.925 46.309", "Ni 7.161 5.417 46.341", "Ge 7.335 3.089 46.330", "Ge 8.012 7.747 46.323", "Ni 5.688 3.884 48.011", "Ni 5.637 7.936 49.637", "Ni 7.151 5.426 49.649", "Ni 7.187 1.372 47.964", "Ge 4.848 1.553 47.987", "Ge 7.340 3.077 49.635", "Ge 7.969 7.751 49.636", "Ge 5.505 6.226 47.982", "Ni 5.674 3.888 51.264", "Ni 5.629 7.942 52.956", "Ni 7.132 5.433 52.956", "Ni 7.179 1.374 51.280", "Ge 4.848 1.561 51.325", "Ge 7.310 3.095 52.956", "Ge 7.966 7.765 52.956", "Ge 5.490 6.225 51.317", "Ni 5.661 3.897 54.614", "Ni 7.165 1.387 54.614", "Ge 4.827 1.565 54.614", "Ge 5.484 6.234 54.614", "Ni 1.651 3.908 46.328", "Ni 3.141 1.407 46.335", "Ge 3.313 7.106 46.329", "Ge 3.994 3.730 46.335", "Ni 1.672 7.896 48.013", "Ni 1.626 3.918 49.640", "Ni 3.138 1.412 49.656", "Ni 3.175 5.390 47.971", "Ge 0.838 5.567 47.993", "Ge 3.328 7.092 49.638", "Ge 3.959 3.735 49.634", "Ge 1.492 2.206 47.989", "Ni 1.661 7.897 51.264", "Ni 1.616 3.929 52.956", "Ni 3.119 1.420 52.956", "Ni 3.167 5.385 51.278", "Ge 0.833 5.573 51.323", "Ge 3.297 7.108 52.956", "Ge 3.953 3.752 52.956", "Ge 1.475 2.209 51.321", "Ni 1.648 7.910 54.614", "Ni 3.152 5.400 54.614", "Ge 0.814 5.578 54.614", "Ge 1.471 2.221 54.614"]}, "notes_on_the_results": {"warnings": ["In r²SCAN the Fermi level of the clean cell lies at or past a band edge of Ge. Carriers then limit the shift, which depends on the method's gap and the slab's thickness.", "At the interface, the lowest site is a distorted one only at the higher density, and the lower density's values take an undistorted one.", "On one or more of the main sites, an atom beside Te bonds to one beside its copy in the next cell. A lone dopant may not be able to take that form, so any values at the lower density are the better guide."]}, "run_times": ["r²SCAN relaxation in our DFT code, 45 runs (178 to 179 atoms): 442 to 2,447 s each on 16 vCPUs (AMD EPYC).", "search of the dopant's sites with the learned potential PET-MAD (178 atoms): 657 s on 16 vCPUs (Intel Xeon).", "r²SCAN single point in our DFT code, 14 runs (2 to 178 atoms): 5 to 244 s each on 16 vCPUs (AMD EPYC).", "r²SCAN single point in our DFT code, 13 runs (178 atoms): 248 to 763 s each on 32 vCPUs (AMD EPYC).", "HSE06 single point in our DFT code, 12 runs (178 atoms): 362 to 745 s each on 32 vCPUs (AMD EPYC).", "r²SCAN relaxation in our DFT code, 7 runs (356 atoms): 485 to 1,505 s each on 32 vCPUs (AMD EPYC).", "r²SCAN single point in our DFT code, 5 runs (356 atoms): 314 to 568 s each on 60 vCPUs (AMD EPYC, Intel Xeon).", "r²SCAN band edges of a bulk crystal in our DFT code, 2 runs (2 atoms): 6 to 7 s each on 16 vCPUs (AMD EPYC).", "HSE06 band edges of a bulk crystal in our DFT code (2 atoms): 9 s on 16 vCPUs (AMD EPYC)."]}